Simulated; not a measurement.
{"formula": "MnCo2InN", "space_group": "P4/mmm", "property": "magnetic moments under pressure", "method": {"name": "r²SCAN, from cells of slightly less and more volume with the shape and atoms relaxed, at 0 K", "program": "dft", "known_error": "In our tests of r²SCAN on three strongly magnetic metals, the net moment's fall with pressure was within 12% of the measured one in two of them, but three times too small in YFe₂, and in 29 crystals whose d ln m/d ln V was 1 or more, another meta-GGA found no magnetic order in half, and typically differed by a factor of two in the rest."}, "notes": ["The remaining notes are on the crystal's structure and ground state.", "r²SCAN can give a metal moments that are too large, or that the real one lacks, and can choose the wrong order.", "r²SCAN puts the magnetic metals Cr, Fe and Co too low in energy beside many of their compounds, so this crystal's energy above the hull may be too high."], "caution": "The crystal's structure or ground state is in some doubt; see the notes after the results.", "values": {"log_moment_slope_with_log_volume": 0.61, "hydrostatic_bulk_modulus_GPa": 180}, "structure": {"cell": {"a": 3.886, "c": 3.909}, "sites": [["Mn", "1a", 0, 0, 0], ["Co", "2e", 0, 0.5, 0.5], ["In", "1c", 0.5, 0.5, 0], ["N", "1b", 0, 0, 0.5]], "relaxed_in": "r²SCAN", "starting_structure": "a calculated one from the Alexandria database"}, "ground_state": {"method": "r²SCAN", "program": "dft", "energy_above_hull_meV_per_atom": 140, "magnetic_order": "ferromagnetic", "kind_of_order_is_decided_in_this_method": false}, "notes_on_the_results": {"notes": ["With 2% less and more volume (steps of 0.02 in ln V), and the shape and atoms relaxed, in the same magnetic order, the pressure changes by +3.75 and −3.46 GPa, which is a bulk modulus of 180 GPa. Each 1% of volume changes a by 0.35% and c by 0.29%.", "The integral of the spin density's size, which is 1.20 μB per atom, changes by −1.34% when squeezed and by +1.12% when stretched, so d ln m/d ln V is 0.61. The net moment changes by −0.054 and +0.039 μB per formula unit.", "The remaining notes are on the crystal's structure and ground state.", "The magnetic order is undecided, since the lowest states are too close to rank with confidence."]}, "run_times": {"this_property": ["r²SCAN relaxation in a fixed cell, 5 runs (5 atoms, 1,458 k-points, spin-polarised, 1 step): 4 to 11 s each on 16 vCPUs, summing to 40 s."]}}